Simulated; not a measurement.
{"material": "amorphous SiO₂/largely crystalline HfO₂ with an oxide layer of Sc", "family": "dipole layers between amorphous silica and largely crystalline hafnia", "design": {"dopant": "Sc", "codopant": null, "share": 50}, "added_cations_1e14_per_cm2": {"Sc": 7.26}, "method": "Learned potentials made this structure. NEP89 quenched the two films, and PET-MAD relaxed them, and then, with every mass set to 25 u, melted the middle of the stack at 5000 K, held it at 3200 K for 4.5 ps, cooled it to 1400 K in 9 ps and then to 100 K, and relaxed it. r²SCAN at 500 eV (PAW, Γ point, dipole correction) then relaxed it for up to 12 steps, towards 0.12 eV/Å. Atoms tagged 0 stayed where the potentials put them, and those tagged 2 moved as one body. The undoped stacks' and crystalline oxides' values were calculated beforehand in the DFT code, with the same PAW files. A threshold shift is the vacuum step of a blank, which is the same stack with a layer of HfO₂, less this stack's.", "check_against_measurements": "This method missed its check: for six elements, differences between mean shifts were 0.32 V off, where 0.25 was allowed and predicting no change gives 0.44. That supports a large change's direction, and not its size. The other quantities are unchecked. Measured with Sc alone, in other stacks: −0.05 V for a whole film of its oxide, with fixed charge taken out (Adachi et al., ECS Transactions 11(4), 157, 2007).", "limits": "There is no silicon channel, gate metal or fixed charge, and the layer was put at the interface by hand. The potentials have no explicit long-range electrostatics. PET-MAD's energies favour large dipoles more than r²SCAN's do, so it probably exaggerates differences between layers. The slab's free faces can set its gap. The melt's height is fixed by an assumed volume for each oxide, which the added thickness mostly repeats.", "note": "This is one small glass. Its step scatters from glass to glass by 0.6 to 1.2 V, depending on the layer, so only the mean of many is a prediction. A state's shares are as the DFT code divides it among the atoms, and another division would give other shares.", "zero_of_the_shifts": "The blank only adds HfO₂ to HfO₂, which should shift nothing, yet its vacuum step lies 0.26 ± 0.05 V from that of the stack with no layer, for an unknown cause. So the zero of these shifts is unsure by about that much, and those from the blank were mostly more negative than the measured ones. This layer's mean shift is negative from the blank and positive from the stack with no layer, so the calculation doesn't show which way it moves a threshold.", "threshold_shift_of_all_cells_V": {"mean": -0.062, "standard_error": 0.065, "cells": 127, "mean_from_the_stack_with_no_layer": 0.209}, "r2SCAN": {"vacuum_step_hafnia_less_silica_eV": -0.658, "slab_gap_eV": 4.119, "highest_filled_state_shares": {"O": 0.95, "Si": 0.01, "Hf": 0.03, "Sc": 0.01}, "lowest_empty_state_shares": {"O": 0.43, "Si": 0.0, "Hf": 0.56, "Sc": 0.01}, "threshold_shift_V": -1.031, "largest_force_left_eV_per_angstrom": 0.631, "dopants": {"Sc": {"effective_coordination_number": 4.8, "oxygen_bond_angstrom": 2.071, "share_of_its_oxygens_on_Si": 0.59, "share_of_its_oxygens_on_Hf": 0.52}}, "Si_O_Si_bridges": 36, "oxygens_on_one_Si": 23, "O_O_bonds": 0}, "structure_from_the_learned_potentials": {"cell_angstrom": [10.5, 10.5, 29.0], "elements": "O O O O O O O O O Si O O Si Si O Si Si Si O O O O O O O Si O O O O O Si O O O O O O O O O O Si Si Si O Si O O O Si O O O Si Si O O Si Si Si O Si O Si Si O O Si O Si Si O Hf O O O O O O O Hf Hf O O O Hf Hf O Hf O O O Hf Hf O Hf O O O Hf O O O O O O Hf O O O O Hf O O Hf O Hf Hf O O O O Hf O Hf O O O O O Hf O Hf Hf O Hf Hf O Hf O Hf O O Sc O O O Sc O O O O Sc O Sc O Sc O Sc Sc O Sc O", "tags": "10010001001010111010110111011000110111100011001000000010111011111011000022212112122111212112221111111212121121222111112212211211122222122122212211111111111111111111", "positions_angstrom": [[1.527, 3.452, 11.139], [7.977, 2.748, 7.027], [0.426, 9.484, 7.609], [10.409, 8.865, 12.389], [2.584, 2.646, 5.899], [4.185, 0.449, 6.361], [9.515, 9.741, 5.423], [1.689, 5.836, 10.061], [2.039, 4.202, 7.926], [7.746, 1.691, 8.222], [7.902, 8.567, 11.603], [6.371, 1.012, 7.766], [2.004, 0.263, 9.307], [0.568, 9.525, 5.983], [7.889, 0.878, 17.27], [5.297, 4.997, 9.839], [3.096, 6.51, 13.573], [9.56, 9.828, 8.397], [4.845, 0.902, 10.006], [1.297, 8.131, 5.486], [8.554, 5.734, 10.447], [3.017, 9.591, 9.572], [8.597, 4.931, 5.786], [8.056, 5.284, 13.027], [7.3, 2.129, 9.724], [1.522, 5.009, 11.462], [0.085, 3.268, 6.398], [9.123, 3.288, 11.779], [5.639, 6.094, 10.935], [8.351, 9.051, 7.642], [9.152, 0.88, 8.227], [5.559, 10.349, 7.019], [4.515, 7.263, 13.325], [6.243, 9.057, 13.603], [2.138, 6.81, 7.661], [0.967, 0.7, 10.329], [9.701, 9.297, 9.883], [4.474, 4.31, 17.65], [2.743, 5.378, 12.478], [9.245, 4.48, 8.369], [2.243, 1.184, 8.052], [7.773, 6.522, 7.737], [9.067, 4.946, 11.808], [0.558, 8.479, 13.795], [9.147, 3.828, 6.861], [1.614, 5.299, 5.603], [2.063, 0.749, 13.988], [8.038, 7.598, 5.4], [1.598, 0.23, 5.65], [6.657, 4.666, 8.996], [1.607, 3.85, 6.407], [4.051, 5.562, 8.919], [10.165, 6.702, 6.766], [6.602, 9.758, 5.879], [5.862, 2.106, 10.512], [1.216, 6.734, 6.326], [1.773, 7.448, 13.602], [10.044, 8.083, 14.989], [4.652, 9.791, 9.715], [2.69, 1.112, 6.482], [5.708, 3.733, 16.771], [3.338, 6.012, 15.109], [6.936, 10.04, 14.738], [5.151, 9.125, 11.075], [9.209, 9.456, 11.452], [8.066, 5.465, 8.917], [5.012, 3.475, 10.435], [7.045, 9.058, 16.003], [8.619, 6.443, 6.364], [5.19, 9.317, 8.25], [2.451, 5.576, 8.674], [8.099, 9.102, 6.03], [5.458, 4.054, 21.783], [3.988, 7.554, 23.17], [2.692, 2.307, 23.545], [3.973, 2.29, 19.641], [5.134, 9.304, 23.596], [6.539, 5.869, 19.948], [8.586, 2.859, 14.725], [7.987, 4.055, 21.593], [1.376, 2.313, 19.817], [6.574, 5.804, 22.074], [1.324, 2.307, 22.07], [0.174, 10.354, 16.893], [1.52, 5.68, 20.068], [8.312, 0.278, 14.371], [1.325, 9.306, 22.068], [7.823, 4.729, 14.954], [10.386, 2.304, 23.597], [0.455, 0.723, 18.687], [9.363, 4.709, 19.168], [2.693, 9.309, 23.543], [2.691, 5.81, 23.544], [3.988, 0.554, 23.173], [7.562, 4.209, 19.412], [10.252, 2.356, 17.546], [3.568, 0.296, 19.609], [3.969, 9.204, 15.834], [0.835, 1.664, 13.518], [2.214, 7.609, 17.397], [5.484, 7.47, 19.071], [2.738, 7.556, 21.586], [0.05, 7.623, 18.93], [5.133, 5.803, 23.596], [2.588, 0.347, 17.857], [7.942, 5.807, 23.549], [5.255, 0.168, 18.351], [4.412, 0.615, 16.438], [0.208, 4.056, 21.784], [6.773, 9.112, 19.927], [0.209, 7.556, 21.783], [10.386, 9.306, 23.596], [9.239, 7.555, 23.176], [1.545, 9.626, 19.907], [9.101, 0.57, 11.768], [2.836, 3.883, 19.46], [9.28, 5.53, 16.212], [3.361, 5.918, 17.075], [3.987, 4.053, 23.174], [7.988, 0.556, 21.591], [9.236, 10.192, 19.325], [7.944, 2.308, 23.55], [7.989, 7.554, 21.591], [8.559, 7.498, 16.226], [7.858, 7.554, 18.132], [6.575, 2.306, 22.076], [6.96, 2.306, 19.883], [5.144, 7.058, 17.152], [3.782, 6.197, 19.192], [2.738, 0.556, 21.587], [5.46, 0.556, 21.783], [9.24, 0.554, 23.174], [0.209, 0.556, 21.779], [1.323, 5.807, 22.07], [2.083, 7.541, 19.455], [5.134, 2.305, 23.6], [6.576, 9.305, 22.073], [7.178, 0.505, 19.009], [5.462, 7.555, 21.782], [9.238, 4.055, 23.177], [7.943, 9.308, 23.548], [8.901, 8.21, 19.659], [2.735, 4.056, 21.589], [10.385, 5.806, 23.598], [10.39, 4.371, 17.601], [7.155, 4.115, 17.447], [3.99, 8.741, 19.551], [5.682, 0.607, 14.71], [1.933, 9.388, 16.453], [6.224, 1.664, 12.06], [1.369, 9.78, 14.43], [0.082, 5.464, 12.102], [5.903, 4.318, 15.268], [9.295, 1.293, 16.05], [2.765, 1.169, 15.382], [8.109, 1.856, 12.976], [5.473, 2.185, 16.741], [5.318, 7.767, 15.24], [3.166, 0.471, 12.84], [5.021, 0.062, 12.717], [0.314, 2.049, 11.653], [1.9, 4.559, 17.696], [6.232, 7.591, 12.004], [7.174, 6.713, 15.114]]}, "structure_after_r2SCAN": {"cell_angstrom": [10.5, 10.5, 29.0], "elements": "O O O O O O O O O Si O O Si Si O Si Si Si O O O O O O O Si O O O O O Si O O O O O O O O O O Si Si Si O Si O O O Si O O O Si Si O O Si Si Si O Si O Si Si O O Si O Si Si O Hf O O O O O O O Hf Hf O O O Hf Hf O Hf O O O Hf Hf O Hf O O O Hf O O O O O O Hf O O O O Hf O O Hf O Hf Hf O O O O Hf O Hf O O O O O Hf O Hf Hf O Hf Hf O Hf O Hf O O Sc O O O Sc O O O O Sc O Sc O Sc O Sc Sc O Sc O", "tags": "10010001001010111010110111011000110111100011001000000010111011111011000022212112122111212112221111111212121121222111112212211211122222122122212211111111111111111111", "positions_angstrom": [[1.411, 3.528, 11.025], [7.977, 2.748, 7.027], [0.426, 9.484, 7.609], [9.962, 8.744, 12.41], [2.584, 2.646, 5.899], [4.185, 0.449, 6.361], [9.515, 9.741, 5.423], [1.656, 5.896, 10.028], [2.039, 4.202, 7.926], [7.746, 1.691, 8.222], [7.602, 8.78, 11.312], [6.371, 1.012, 7.766], [1.956, 0.253, 9.287], [0.568, 9.525, 5.983], [7.166, 1.32, 17.073], [5.29, 4.995, 9.837], [2.922, 6.67, 13.457], [9.56, 9.828, 8.397], [4.759, 0.922, 9.885], [1.297, 8.131, 5.486], [8.524, 5.833, 10.422], [2.958, 9.566, 9.508], [8.597, 4.931, 5.786], [8.0, 5.566, 13.031], [7.259, 2.117, 9.72], [1.435, 5.067, 11.42], [0.085, 3.268, 6.398], [8.946, 3.433, 11.751], [5.62, 6.084, 10.943], [8.351, 9.051, 7.642], [9.152, 0.88, 8.227], [5.559, 10.349, 7.019], [4.326, 7.448, 13.2], [6.193, 9.074, 13.633], [2.138, 6.81, 7.661], [0.948, 0.728, 10.32], [9.699, 9.305, 9.881], [4.242, 4.757, 17.522], [2.644, 5.44, 12.448], [9.245, 4.48, 8.369], [2.243, 1.184, 8.052], [7.773, 6.522, 7.737], [8.971, 5.087, 11.829], [0.303, 8.5, 13.735], [9.147, 3.828, 6.861], [1.614, 5.299, 5.603], [1.799, 0.857, 13.832], [8.038, 7.598, 5.4], [1.598, 0.23, 5.65], [6.657, 4.666, 8.996], [1.607, 3.85, 6.407], [4.051, 5.562, 8.919], [10.165, 6.702, 6.766], [6.602, 9.758, 5.879], [5.785, 2.08, 10.461], [1.216, 6.734, 6.326], [1.57, 7.558, 13.415], [9.98, 8.158, 15.081], [4.583, 9.801, 9.686], [2.69, 1.112, 6.482], [5.207, 4.076, 16.4], [3.148, 6.266, 15.016], [6.871, 10.103, 14.735], [4.979, 9.168, 11.09], [9.002, 9.529, 11.361], [8.066, 5.465, 8.917], [4.981, 3.474, 10.4], [7.071, 9.271, 16.074], [8.619, 6.443, 6.364], [5.19, 9.317, 8.25], [2.451, 5.576, 8.674], [8.099, 9.102, 6.03], [4.744, 4.347, 21.55], [3.275, 7.847, 22.938], [1.979, 2.6, 23.313], [3.495, 2.607, 19.494], [4.421, 9.597, 23.363], [5.784, 6.093, 19.77], [8.224, 3.073, 14.582], [7.274, 4.348, 21.36], [0.829, 2.651, 19.638], [5.861, 6.097, 21.841], [0.61, 2.6, 21.838], [-0.326, 10.718, 16.702], [0.708, 6.025, 19.763], [8.166, 0.446, 14.296], [0.612, 9.599, 21.836], [7.56, 5.0, 14.962], [9.672, 2.597, 23.364], [-0.062, 0.992, 18.529], [8.588, 5.059, 19.114], [1.98, 9.602, 23.31], [1.978, 6.103, 23.312], [3.274, 0.847, 22.94], [6.803, 4.501, 19.108], [9.643, 2.66, 17.578], [3.076, 0.618, 19.445], [3.687, 9.368, 15.607], [0.652, 1.839, 13.318], [1.754, 7.927, 17.209], [4.93, 7.784, 18.977], [2.025, 7.849, 21.353], [-0.747, 7.895, 18.3], [4.419, 6.096, 23.363], [1.967, 0.583, 17.835], [7.229, 6.1, 23.317], [4.731, 0.547, 18.152], [4.155, 0.763, 16.199], [-0.506, 4.35, 21.551], [6.155, 9.436, 19.731], [-0.505, 7.849, 21.55], [9.673, 9.599, 23.363], [8.525, 7.848, 22.943], [0.728, 9.748, 19.746], [8.994, 0.644, 11.666], [2.394, 4.177, 19.316], [9.034, 5.653, 16.31], [2.894, 6.212, 16.969], [3.273, 4.346, 22.941], [7.275, 0.849, 21.359], [8.612, 10.465, 19.072], [7.231, 2.601, 23.318], [7.276, 7.848, 21.359], [8.484, 7.662, 16.454], [7.173, 7.693, 18.162], [5.862, 2.599, 21.843], [6.316, 2.609, 19.68], [4.641, 7.386, 17.093], [3.13, 6.474, 19.084], [2.024, 0.849, 21.354], [4.746, 0.849, 21.551], [8.527, 0.847, 22.942], [-0.504, 0.849, 21.547], [0.61, 6.1, 21.837], [1.433, 7.84, 19.193], [4.421, 2.598, 23.368], [5.862, 9.598, 21.84], [6.676, 0.827, 18.861], [4.748, 7.848, 21.55], [8.524, 4.348, 22.945], [7.23, 9.601, 23.316], [8.308, 8.489, 19.5], [2.022, 4.349, 21.357], [9.672, 6.099, 23.366], [9.983, 4.659, 17.85], [6.714, 4.192, 17.089], [3.372, 9.077, 19.39], [5.58, 0.647, 14.692], [1.453, 9.758, 16.234], [6.09, 1.606, 12.005], [1.052, 9.902, 14.166], [0.015, 5.524, 12.085], [5.564, 4.755, 14.968], [8.748, 1.677, 16.017], [2.289, 1.116, 15.372], [7.961, 1.954, 12.89], [4.531, 2.671, 16.133], [5.065, 7.851, 15.175], [3.057, 0.651, 12.836], [4.87, 0.038, 12.749], [0.133, 2.162, 11.468], [1.535, 4.748, 17.546], [6.129, 7.646, 11.968], [7.033, 6.935, 15.271]]}, "run_times": ["melt and quench of 2 cells with the learned potential PET-MAD, 64 runs (164 atoms): 3,988 to 5,623 s each on 4 vCPUs (AMD EPYC).", "r²SCAN relaxation, 127 runs (164 atoms): 100 to 1,087 s each on 16 vCPUs (AMD EPYC, Intel Xeon).", "HSE06 single point, 4 runs (164 atoms): 388 to 533 s each on 16 vCPUs (AMD EPYC)."]}